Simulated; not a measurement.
{"series": "Capture at the levels of Co_Ti in rutile TiO₂", "what_changes": "the charge", "about": "These values are gathered from the members' own records, and the series may have further members that aren't given here. A pair of members is compared in the methods that have both. The methods disagree on it if two put it in opposite orders, each by more than any stated margin, and it's otherwise too close to tell if one is within that margin. Signs are counted likewise. A percentage is null where the mean size is within the margin. Agreement between methods doesn't show that they're right.", "quantities": [{"quantity": "the level above the valence band, in eV", "methods_and_checks": ["DFT, in supercells of 120 to 224 sites, with the screened hybrid HSE06, r²SCAN with 1/ε∞ of exact exchange (DD-r²SCAN), the middle-range hybrid HISS and plain r²SCAN. Each has its own band edges and its own curves, along the line between the two charges' minima. A small v is a vacancy. HSE06's levels passed their lab check, missing 55 measured ones, mostly in Si, Ge and GaN, by 0.13 eV on average (10% of the gap), while HISS's and r²SCAN's failed it. HSE06's differences within a host missed by 0.14 eV, nearly their own mean size, its only three in oxides were about 0.4 eV too shallow, and no gate oxide or silicon nitride was checked."], "members": [{"member": "(+2/+1)", "note": "+1 is never the stable charge. Its own record has further notes. The search for starts, in HSE06 or r²SCAN, met a state well under its own lowest Co_Ti(+2), at this charge or another, in which the host had rearranged further or another defect had formed. That state wasn't taken as a start.", "HSE06": 0.52, "DD-r²SCAN": 0.63, "HISS": 1.04}, {"member": "(+1/0)", "note": "+1 is never the stable charge. Its own record has further notes. It's outside the gap in r²SCAN.", "HSE06": 0.49, "DD-r²SCAN": 0.5, "HISS": 1.2, "r²SCAN": -0.05}, {"member": "(-1/-2)", "note": "Its own record has further notes.", "HSE06": 1.32, "DD-r²SCAN": 1.42, "HISS": 1.59}]}, {"quantity": "the mean of the two charges' relaxation energies, in eV", "methods_and_checks": ["DFT, in supercells of 120 to 224 sites, with the screened hybrid HSE06, r²SCAN with 1/ε∞ of exact exchange (DD-r²SCAN), the middle-range hybrid HISS and plain r²SCAN. Each has its own band edges and its own curves, along the line between the two charges' minima. A small v is a vacancy. These missed their lab check: 20 in HSE06, mostly in GaN, were too large by 0.17 eV on average (53% of their mean), as an offset and not a factor, though changes within a host were good to 28%."], "members": [{"member": "(+2/+1)", "note": "+1 is never the stable charge. Its own record has further notes. HSE06's, DD-r²SCAN's and HISS's rest on an extended curve.", "HSE06": 1.07, "DD-r²SCAN": 1.08, "HISS": 1.41}, {"member": "(+1/0)", "note": "+1 is never the stable charge. Its own record has further notes. HSE06's, DD-r²SCAN's, HISS's and r²SCAN's rest on an extended curve.", "HSE06": 1.17, "DD-r²SCAN": 1.12, "HISS": 1.74}, {"member": "(-1/-2)", "note": "Its own record has further notes.", "HSE06": 0.8, "DD-r²SCAN": 0.77, "HISS": 0.91, "r²SCAN": 0.59}]}, {"quantity": "the classical barrier to capturing an electron, in eV, where the level is in the gap and the curves give one under 2.5", "methods_and_checks": ["DFT, in supercells of 120 to 224 sites, with the screened hybrid HSE06, r²SCAN with 1/ε∞ of exact exchange (DD-r²SCAN), the middle-range hybrid HISS and plain r²SCAN. Each has its own band edges and its own curves, along the line between the two charges' minima. A small v is a vacancy. These missed their lab check: half of 16 in HSE06 were 0.12 to 2.3 eV where the measured activation energy is under 0.09, so a high one doesn't show that the real capture is slow."], "members": [{"member": "(+2/+1)", "note": "+1 is never the stable charge. Its own record has further notes. HSE06's, DD-r²SCAN's and HISS's rest on an extended curve."}, {"member": "(+1/0)", "note": "+1 is never the stable charge. Its own record has further notes. HISS's rests on an extended curve."}, {"member": "(-1/-2)", "note": "Its own record has further notes."}]}, {"quantity": "the classical barrier to capturing a hole, in eV, where the level is in the gap and the curves give one under 2.5", "methods_and_checks": ["DFT, in supercells of 120 to 224 sites, with the screened hybrid HSE06, r²SCAN with 1/ε∞ of exact exchange (DD-r²SCAN), the middle-range hybrid HISS and plain r²SCAN. Each has its own band edges and its own curves, along the line between the two charges' minima. A small v is a vacancy. These missed their lab check: half of 16 in HSE06 were 0.12 to 2.3 eV where the measured activation energy is under 0.09, so a high one doesn't show that the real capture is slow."], "members": [{"member": "(+2/+1)", "note": "+1 is never the stable charge. Its own record has further notes. HSE06's, DD-r²SCAN's and HISS's rest on an extended curve.", "HSE06": 0.08, "DD-r²SCAN": 0.05, "HISS": 0.03}, {"member": "(+1/0)", "note": "+1 is never the stable charge. Its own record has further notes. HSE06's, DD-r²SCAN's and HISS's rest on an extended curve.", "HISS": 0.07}, {"member": "(-1/-2)", "note": "Its own record has further notes. r²SCAN's rests on an extended curve.", "HSE06": 0.08, "r²SCAN": 0.03}]}]}